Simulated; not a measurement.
{"formula": "Ba5Sb2O2", "space_group": "P4/mmm", "property": "Seebeck coefficient against doping and temperature", "of": {"carriers": "holes"}, "method": {"name": "Boltzmann equation at a constant relaxation time, on r²SCAN's bands with spin–orbit coupling and without rVV10", "program": "The DFT code and BoltzTraP2 26.3.1", "known_error": "In our tests on 18 doped crystals with gaps under 1 eV in r²SCAN, it missed 76 measured coefficients by 24 μV/K in the median, and nine in ten by under 100. Our checks add no k-points between the lines that a note describes, so a value can occasionally be off by several times what they show, above all where many bands cross near an edge, as in a supercell."}, "notes": ["The undoped values hang on the gap, and the coefficient above all on the assumption that electrons and holes have the same relaxation time. At 300 K they hold only for a perfect crystal, since a real one's defects can outnumber so few carriers.", "Each mass is that of one parabolic band with as many holes and the same conductivity or Seebeck coefficient. Those are of the holes alone, and count the undoped crystal's own among them.", "The values without an axis are for grains of all orientations side by side.", "While one sign of carrier conducts, the coefficient depends on how the relaxation time changes with energy, and not on its length. The second set of values has scattering in proportion to the density of states, which in doped crystals missed measurements by more, nearly always falling short, and sometimes had the wrong sign.", "Doping only moves the Fermi level in the static crystal's bands, which is crude at 10²¹ per cm³. Phonon drag and polarons are left out, and whether the crystal can be so doped or so heated isn't calculated.", "The remaining notes are on the crystal's structure and ground state.", "Without spin–orbit coupling, a narrow gap in r²SCAN+rVV10 of a compound of Sb, Te, Hg or Tl can be too wide as well as too narrow.", "With spin–orbit coupling a gap in r²SCAN+rVV10 is usually too narrow, so it needn't be nearer the real one than the gap without."], "caution": "Some of these results are doubtful; see the notes after them.", "structure": {"cell": {"a": 5.334, "c": 10.475}, "sites": [["Ba", "1a", 0, 0, 0], ["Ba", "4i", 0, 0.5, 0.2817], ["Sb", "1c", 0.5, 0.5, 0], ["Sb", "1d", 0.5, 0.5, 0.5], ["O", "2g", 0, 0, 0.2432]], "relaxed_in": "r²SCAN+rVV10", "starting_structure": "a calculated one from the Alexandria database"}, "values": {"net_doping_per_cm3": [1e+18, 1e+19, 1e+20, 1e+21], "seebeck_coefficient_microvolt_per_K": {"300 K": [329, 156, 70, 21], "600 K": [420, 268, 128, 49], "900 K": [89, 315, 180, 75]}, "seebeck_coefficient_with_scattering_by_density_of_states_microvolt_per_K": {"300 K": [264, 90, 13, -24], "600 K": [330, 172, 38, -32], "900 K": [26, 206, 75, -25]}, "seebeck_coefficient_by_axis_microvolt_per_K": {"a": {"300 K": [326, 153, 67, 19], "600 K": [431, 263, 126, 45], "900 K": [213, 324, 177, 70]}, "c": {"300 K": [344, 173, 78, 27], "600 K": [376, 288, 135, 61], "900 K": [-136, 283, 188, 89]}}, "conductivity_over_relaxation_time_1e18_per_ohm_m_s": {"300 K": [0.098, 0.89, 6.3, 29], "600 K": [0.08, 0.73, 5.8, 27], "900 K": [0.22, 0.61, 4.9, 25]}, "conductivity_over_relaxation_time_by_axis_1e18_per_ohm_m_s": {"a": {"300 K": [0.12, 1.1, 7.3, 34], "600 K": [0.096, 0.88, 6.7, 32], "900 K": [0.21, 0.71, 5.7, 28]}, "c": {"300 K": [0.048, 0.46, 4.4, 20], "600 K": [0.049, 0.43, 3.9, 19], "900 K": [0.24, 0.41, 3.3, 18]}}, "undoped_seebeck_coefficient_microvolt_per_K": {"300 K": 12, "600 K": -10, "900 K": -23}, "undoped_seebeck_coefficient_with_scattering_by_density_of_states_microvolt_per_K": {"300 K": 58, "600 K": -20, "900 K": -59}, "undoped_seebeck_coefficient_by_axis_microvolt_per_K": {"a": {"300 K": 331, "600 K": 180, "900 K": 116}, "c": {"300 K": -539, "600 K": -304, "900 K": -226}}, "undoped_conductivity_over_relaxation_time_1e18_per_ohm_m_s": {"300 K": 0.00012, "600 K": 0.027, "900 K": 0.22}, "undoped_conductivity_over_relaxation_time_by_axis_1e18_per_ohm_m_s": {"a": {"300 K": 0.00011, "600 K": 0.024, "900 K": 0.19}, "c": {"300 K": 0.00013, "600 K": 0.031, "900 K": 0.27}}, "undoped_carriers_of_each_sign_per_cm3": {"300 K": 600000000000000.0, "600 K": 1.7e+17, "900 K": 1.7e+18}, "fermi_level_below_the_valence_band_top_eV": {"300 K": [-0.03, 0.05, 0.19, 0.48], "600 K": [-0.13, -0.01, 0.16, 0.45], "900 K": [-0.21, -0.09, 0.12, 0.42]}, "conductivity_mass_in_electron_masses": {"300 K": [0.29, 0.32, 0.45, 0.97], "600 K": [0.37, 0.39, 0.49, 1.0], "900 K": [0.48, 0.49, 0.58, 1.1]}, "seebeck_mass_in_electron_masses": {"300 K": [0.28, 0.3, 0.52, 0.69], "600 K": [0.37, 0.39, 0.53, 0.82], "900 K": [0.48, 0.49, 0.58, 0.86]}, "highest_power_factor_over_relaxation_time_1e10_W_per_m_K2_s": {"300 K": 3.1, "600 K": 9.6, "900 K": 17}, "doping_at_that_power_factor_per_cm3": {"300 K": 1e+20, "600 K": 1e+20, "900 K": 2e+20}, "seebeck_coefficient_at_that_power_factor_microvolt_per_K": {"300 K": 66, "600 K": 112, "900 K": 134}, "with_a_coefficient_of_at_least_100_microvolt_per_K": {"highest_power_factor_over_relaxation_time_1e10_W_per_m_K2_s": {"300 K": 2.5}, "doping_at_that_power_factor_per_cm3": {"300 K": 3e+19}, "seebeck_coefficient_at_that_power_factor_microvolt_per_K": {"300 K": 100}}, "gap_of_these_bands_eV": 0.45}, "ground_state": {"method": "r²SCAN+rVV10", "program": "dft", "energy_above_hull_meV_per_atom": 42, "magnetic_order": "none"}, "notes_on_the_results": {"notes": ["The undoped crystal's own electrons and holes change the coefficient by 10 μV/K or more up to 10¹⁸ per cm³ at 600 K and up to 10¹⁹ at 900 K, and the second set's often at heavier doping and lower temperature too. Those values hang on the gap, and on giving electrons and holes the same relaxation time. r²SCAN usually makes a gap too narrow. HSE06 gives these bands a gap of 0.68 eV.", "The bands have a gap of 0.45 eV, against a gap of 0.62 eV without spin–orbit coupling.", "Within 0.3 eV of their top, the valence bands have maxima at Γ (one valley) and at Γ (one valley, 0.13 eV lower).", "The sums count the calculated bands' states within 1.2 eV of the band edges, with BoltzTraP2's limit on the Fermi function's argument (fd._FD_XMAX) set to 60. For the second set, our script finds the mean squared velocity at each energy in bins of 0.005 meV, on up to eight randomly shifted k-meshes.", "BoltzTraP2 interpolated the bands from 305 k-points that symmetry leaves distinct, and misses further points near the edges by about 1 meV. The crystal's lattice planes lie up to 10.5 Å apart, so each k-point near a band edge was put on a line of 16 across the zone, at right angles to those planes. As a check, the sums were repeated with lines of half as many, and with a Fourier series that is smoother from one line to the next, each time with other random shifts. That changes the given tables of Seebeck coefficients and conductivities by 4% or less, with a coefficient's size taken as at least 86 μV/K and at most 500.", "The highest power factor is sought among the dopings of 10¹⁷ to 10²¹ per cm³ that give the coefficient the carriers' own sign, and leave the Fermi level within 0.5 eV of the gap. At 300 K its coefficient is under 100 μV/K in size, so the carriers' own conduction of heat would leave a poor thermoelectric."]}, "run_times": {"this_property": ["r²SCAN single point, 2 runs (9 atoms): 7 s (36 k-points) and 13 s (128 k-points) on 4 vCPUs (AMD EPYC).", "r²SCAN single point with band energies, 2 runs (9 atoms, 72 k-points): 10 s (bands at 3 k-points) and 21 s (bands at 63 k-points) on 4 vCPUs (AMD EPYC).", "r²SCAN+SOC single point with band energies, 3 runs (9 atoms, 64 k-points): from 13 s (bands at 21 k-points) to 30 s (bands at 31 k-points) on 16 vCPUs (Intel Xeon), summing to 62 s.", "r²SCAN+SOC single point with band energies (9 atoms, 64 k-points, bands at 3 k-points): 20 s on 4 vCPUs (Intel Xeon).", "r²SCAN+SOC single point with band energies, 2 runs (9 atoms, 64 k-points, bands at 126 k-points): 1.9 to 6.1 min each on 4 vCPUs (Intel Xeon).", "BoltzTraP2, band interpolation and Boltzmann transport, 3 runs (9 atoms, 9 bands): from 9 s (172 irreducible k-points) to 15 s (305 irreducible k-points) on 4 vCPUs (AMD EPYC), summing to 33 s.", "BoltzTraP2, band interpolation and search for valleys (9 atoms, 9 bands, 59 irreducible k-points): 3 s on 4 vCPUs (Intel Xeon).", "Together these used 56 vCPU-minutes."]}}